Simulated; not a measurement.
{"material": "amorphous La₅₈Ge₂₄Hf₁₈ oxide", "family": "optical oxide films and glasses", "design": {"base": "La", "second": "Hf", "second_percent": 18, "third": "Ge", "third_percent": 24, "fourth": null, "fourth_percent": 0}, "nominal_atomic_percent": {"Ge": 8.86, "Hf": 6.64, "La": 21.4, "O": 63.1}, "method": "One cell of this glass, which learned potentials quenched from the melt and DFT then relaxed. One cell's values scatter about the glass's. Springs kept the hot anions from pairing. So fast a quench leaves more disorder than a real glass has, and the composition may really crystallise or unmix. VASP then calculated the cells in r²SCAN+rVV10 at one k-point, without spin. A cell counts as relaxed if no force is over 0.15 eV/Å. A learned potential proposes how the ions follow a strain or a field, and directions in which it slides are pinned. That can leave one cell's modulus a fifth too high. The moduli are Voigt's averages, an upper bound. Neighbours are counted within 1.32 times the cation's usual distance to its three nearest anions, and their means are over the cations. The mean bond length averages each kind of bond's median. The formation energy is from the elements' crystals and molecules, whose runs had their own cutoff and k-meshes, with no correction. The electrons' responses are plain r²SCAN's. The spectrum is of independent electrons on a finer mesh, with the empty bands raised by HSE06's shift. Tauc's line is fitted where α is 30,000 to 200,000 per cm, and no gap is given where it ends well below the cells' lowest transitions. The index is at 633 nm, from ε∞ in a finite field, with that spectrum's dispersion.", "check_against_measurements": {"summary": "Against measurements on dense films and bulk glasses of oxides and oxynitrides, this method's mean error, and its root-mean-square error in a change, were: density 1% low and 5% (45 cases); Young's modulus 18% low and 21% (29 cases); index 1% high and 3% (34 cases); dielectric constant κ 3% low and 37% (76 cases); Tauc gap 13% low and 23% (31 cases, and 1 with no value). Over amorphous materials of all sorts, they were 1% high and 2% for 50 bond lengths, and 1% high and 13% for 53 coordination numbers. No formation energy or thermal conductivity was compared.", "properties": {"density": {"bar": "met", "least_change_taken_as_resolved": "12%"}, "Young's modulus": {"bar": "missed, with an error in a change of 21% (23% among films), against a bar of 11% and 64% for predicting no change", "least_change_taken_as_resolved": "26%"}, "refractive index": {"bar": "missed, with an error in a change of 4.1% among films, against a bar of 3.5% and 19% for predicting no change", "least_change_taken_as_resolved": "7%"}, "dielectric constant κ": {"bar": "missed, with an error in a change of 37% (45% among films), against a bar of 15% and 90% for predicting no change", "least_change_taken_as_resolved": "57%"}, "Tauc gap": {"bar": "missed, with an error in a change of 23%, against a bar of 9% and 39% for predicting no change", "least_change_taken_as_resolved": "26%"}, "mean bond length": {"bar": "missed, with an error in a change of 2.7% among films, against a bar of 2% and 22% for predicting no change", "least_change_taken_as_resolved": "4%"}, "mean coordination number": {"bar": "missed, with an error in a change of 13% (15% among films), against a bar of 10% and 69% for predicting no change", "least_change_taken_as_resolved": "17%"}}}, "known_limit": "In the comparison with measurements, five of nine films with much La or Zr had a calculated κ of 1.6 to 1.8 times the measured one, though two of LaLuO₃ had a third too little. So a rise in κ that comes from adding either may not be real.", "atoms_in_the_cell": {"Ge": 9, "Hf": 7, "La": 22, "O": 65}, "density_g_per_cm3": 6.226, "youngs_modulus_gpa": 90.2, "mean_coordination": 5.974, "mean_bond_length_angstrom": 2.284, "formation_energy_ev_per_atom": -3.271, "static_dielectric_constant": 18.362, "refractive_index": 1.972, "tauc_gap_ev": 5.378, "bulk_modulus_gpa": 79.15, "shear_modulus_gpa": 34.426, "electronic_dielectric_constant": 3.782, "hse06_gap_between_levels_at_gamma_ev": 4.879, "failures": [], "structure_from_the_learned_potential": {"cubic_cell_side_angstrom": 11.804, "positions_angstrom": {"Ge": [[8.71, 2.479, 9.008], [2.022, 3.305, 7.381], [10.068, 8.297, 1.338], [2.193, 5.823, 3.83], [0.052, 7.434, 4.571], [0.445, 9.551, 10.913], [8.793, 1.227, 5.843], [4.343, 7.754, 7.266], [0.203, 10.667, 2.949]], "Hf": [[8.085, 1.663, 2.868], [4.897, 3.609, 2.949], [9.511, 7.483, 7.053], [5.581, 0.794, 4.485], [5.104, 6.388, 0.095], [4.812, 4.339, 5.956], [0.709, 8.564, 7.69]], "La": [[4.278, 9.551, 10.488], [10.723, 5.649, 10.043], [8.764, 9.78, 4.35], [10.885, 1.553, 0.194], [2.245, 7.954, 1.534], [7.144, 5.319, 8.461], [6.365, 9.789, 1.722], [5.436, 1.573, 8.296], [11.691, 2.028, 4.042], [7.639, 3.818, 0.3], [2.867, 0.19, 1.527], [2.419, 5.911, 9.569], [9.821, 11.274, 8.424], [2.538, 10.343, 5.224], [6.573, 10.05, 7.272], [2.273, 3.642, 0.416], [1.994, 0.298, 9.391], [8.07, 8.308, 10.613], [11.127, 5.147, 1.762], [8.501, 5.479, 4.079], [5.201, 7.223, 4.093], [10.953, 4.368, 6.566]], "O": [[3.403, 2.589, 2.108], [0.293, 7.336, 2.858], [0.876, 4.031, 8.529], [0.634, 8.221, 9.76], [8.689, 1.462, 0.999], [11.411, 10.943, 10.263], [8.823, 6.942, 8.887], [1.846, 9.996, 2.74], [9.6, 0.936, 4.017], [8.679, 9.346, 0.954], [4.521, 10.711, 0.733], [10.002, 7.223, 11.621], [7.212, 2.872, 9.879], [8.035, 1.395, 7.758], [10.182, 7.497, 5.039], [2.963, 1.973, 8.048], [6.014, 8.378, 11.553], [7.986, 8.581, 6.315], [4.672, 2.597, 4.915], [10.604, 9.205, 7.602], [9.942, 1.512, 9.767], [2.844, 7.468, 3.878], [7.935, 10.221, 9.15], [1.883, 5.396, 2.158], [5.522, 4.797, 1.441], [9.311, 4.074, 8.592], [5.945, 3.661, 7.403], [5.189, 6.341, 6.623], [11.729, 8.957, 0.695], [0.865, 8.613, 5.584], [6.094, 4.946, 4.383], [3.588, 4.871, 4.228], [9.467, 6.956, 2.372], [7.087, 11.526, 3.427], [4.263, 11.637, 9.34], [1.125, 2.945, 5.922], [10.518, 4.27, 4.205], [0.206, 0.234, 1.874], [6.831, 5.867, 10.853], [9.897, 4.135, 11.701], [3.948, 4.914, 10.914], [0.497, 11.453, 4.519], [4.0, 11.587, 3.802], [11.399, 6.653, 7.6], [3.198, 4.599, 7.188], [10.255, 2.029, 6.36], [8.288, 3.674, 2.574], [2.692, 7.607, 7.831], [2.057, 10.195, 11.268], [8.663, 11.284, 6.196], [4.676, 7.469, 1.829], [4.514, 8.945, 5.976], [6.043, 2.005, 2.679], [3.419, 7.445, 11.188], [0.853, 5.385, 11.302], [8.738, 5.658, 6.448], [5.516, 0.158, 6.389], [0.13, 3.004, 1.772], [0.869, 5.856, 5.013], [7.432, 1.954, 5.022], [6.929, 8.579, 3.581], [1.78, 1.494, 11.402], [5.382, 8.308, 8.575], [1.613, 10.356, 7.641], [10.612, 9.601, 2.905]]}}, "structure_relaxed_by_dft": {"cubic_cell_side_angstrom": 11.696, "positions_angstrom": {"Ge": [[8.575, 2.415, 8.911], [2.004, 3.323, 7.345], [10.118, 8.126, 1.571], [2.105, 5.752, 3.82], [11.624, 7.442, 4.432], [0.48, 9.515, 10.827], [8.777, 1.182, 5.813], [4.328, 7.704, 7.154], [0.292, 10.547, 2.943]], "Hf": [[8.136, 1.753, 2.917], [4.813, 3.586, 2.887], [9.385, 7.441, 7.052], [5.575, 0.836, 4.45], [5.052, 6.264, 0.041], [4.752, 4.377, 5.86], [0.686, 8.491, 7.552]], "La": [[4.367, 9.465, 10.448], [10.649, 5.526, 9.984], [8.567, 9.566, 4.302], [10.788, 1.424, 0.166], [2.102, 7.686, 1.373], [7.049, 5.317, 8.393], [6.693, 10.33, 1.5], [5.379, 1.603, 8.192], [0.047, 2.025, 3.997], [7.485, 3.663, 0.257], [2.868, 0.164, 1.487], [2.407, 5.906, 9.409], [9.746, 11.164, 8.362], [2.595, 10.248, 5.158], [6.517, 10.002, 7.329], [2.193, 3.617, 0.395], [2.022, 0.242, 9.251], [8.08, 8.104, 10.748], [10.753, 4.945, 1.801], [8.331, 5.417, 4.148], [5.107, 7.327, 3.896], [10.799, 4.302, 6.546]], "O": [[3.328, 2.529, 2.077], [11.661, 7.273, 2.652], [0.843, 4.009, 8.504], [0.613, 8.2, 9.645], [8.537, 1.221, 1.059], [11.378, 10.933, 10.171], [8.802, 6.888, 8.908], [1.894, 9.812, 2.673], [9.631, 0.987, 4.056], [8.822, 9.283, 1.03], [4.701, 10.898, 0.582], [10.047, 6.942, 0.12], [7.054, 2.781, 9.767], [7.899, 1.297, 7.694], [9.992, 7.423, 5.035], [2.94, 1.977, 7.969], [5.999, 8.273, 11.649], [7.781, 8.425, 6.249], [4.665, 2.603, 4.856], [10.474, 9.145, 7.49], [9.781, 1.457, 9.713], [2.695, 7.419, 3.839], [7.914, 10.019, 9.198], [1.689, 5.319, 2.175], [5.488, 4.601, 1.29], [9.179, 4.011, 8.529], [5.903, 3.679, 7.282], [5.167, 6.332, 6.44], [11.647, 8.966, 0.71], [0.771, 8.602, 5.443], [5.958, 4.981, 4.208], [3.436, 4.733, 4.205], [9.079, 6.964, 2.559], [7.151, 11.552, 3.463], [4.308, 11.403, 9.082], [1.145, 2.995, 5.865], [10.36, 4.117, 4.265], [0.235, 0.18, 1.826], [6.857, 5.786, 10.778], [9.803, 3.94, 11.523], [3.939, 4.827, 10.691], [0.677, 11.434, 4.446], [4.016, 11.536, 3.717], [11.282, 6.597, 7.532], [3.172, 4.629, 7.153], [10.221, 1.886, 6.524], [8.427, 3.722, 2.424], [2.648, 7.567, 7.628], [2.131, 10.104, 11.157], [8.569, 11.118, 6.126], [4.327, 6.97, 1.782], [4.531, 8.941, 5.919], [6.092, 2.084, 2.646], [3.421, 7.377, 10.986], [0.928, 5.434, 11.186], [8.603, 5.602, 6.475], [5.49, 0.16, 6.31], [0.101, 2.922, 1.735], [0.704, 5.862, 4.895], [7.454, 2.05, 5.016], [6.616, 8.84, 3.278], [1.739, 1.478, 11.257], [5.346, 8.118, 8.532], [1.563, 10.295, 7.519], [10.594, 9.498, 3.09]]}}, "run_times": ["melt and quench on the learned potential PET-MAD-S 1.6 (with VASP's single points, to correct its pressure), 6 runs (100 to 103 atoms): 6,659 to 15,418 s each on 4 vCPUs (AMD EPYC).", "r²SCAN+rVV10 relaxation in VASP, 6 runs (100 to 103 atoms): 1,189 to 11,171 s each on 16 vCPUs (AMD EPYC, Intel Xeon).", "r²SCAN response to a field in VASP, 4 runs (100 to 103 atoms): 2,263 to 6,027 s each on 16 vCPUs (AMD EPYC, Intel Xeon).", "r²SCAN+rVV10 force constants in VASP, 4 runs (100 to 103 atoms): 2,399 to 4,373 s each on 16 vCPUs (AMD EPYC, Intel Xeon).", "r²SCAN+rVV10 elastic constants in VASP, 6 runs (100 to 103 atoms): 5,272 to 9,295 s each on 16 vCPUs (AMD EPYC, Intel Xeon).", "HSE06 levels in VASP, 4 runs (100 to 103 atoms): 395 to 722 s each on 16 vCPUs (AMD EPYC, Intel Xeon).", "r²SCAN optical spectrum in VASP, 4 runs (100 to 103 atoms): 869 to 2,127 s each on 16 vCPUs (AMD EPYC, Intel Xeon)."]}